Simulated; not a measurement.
{"formula": "Sr8Mg3FeMo4O24", "space_group": "C2/m", "property": "effective masses", "method": {"name": "r²SCAN+U without spin–orbit coupling or phonons, as the bare bands' conductivity masses, averaged over each edge's carriers at 300 K", "program": "The DFT code and BoltzTraP2 26.3.1"}, "notes": ["A carrier's mass is the harmonic mean over directions.", "The distance to the next band is the least at one k-point, among the states within 0.1 eV of the edge.", "The moments are held in their order, which a real crystal may have lost at 300 K. Another order, even of nearly the same energy, can halve or double a heavy mass.", "Values are capped at 50 mₑ. A heavier mass is only rough, and the interpolation's noise can make it far too light.", "The calculated cell is nearly 8 copies of a smaller one. That folds the bands, so the next band can be the same one, brought from another wavevector.", "These masses can depend strongly on the U, and with the same U two codes differed by a quarter in one of our tests. Real carriers in such a crystal may hop as small polarons, which are left out.", "The remaining notes are on the crystal's structure and ground state.", "The crystal's structure is within 0.1 Å of space group I4/m.", "In our tests on oxides, the gap in r²SCAN with a U missed measured ones by 0.5 eV on average, and was about as often too wide as too narrow.", "r²SCAN+U can choose the wrong magnetic order, or give one to a crystal that really has none.", "With a U, an order of the d orbitals can distort a crystal far more than it really does."], "caution": "Some of these results are doubtful; see the notes after them.", "structure": {"cell": {"a": 11.112, "b": 15.984, "c": 7.847, "beta": 134.85}, "sites": [["Sr", "8j", 0.2486, 0.126, 0.4982], ["Sr", "8j", 0.2488, 0.1258, 0.9978], ["Mg", "2a", 0, 0, 0], ["Mg", "4h", 0, 0.2503, 0.5], ["Fe", "2b", 0, 0.5, 0], ["Mo", "2c", 0, 0, 0.5], ["Mo", "2d", 0, 0.5, 0.5], ["Mo", "4g", 0, 0.2496, 0], ["O", "4g", 0, 0.1291, 0], ["O", "4g", 0, 0.369, 0], ["O", "4h", 0, 0.121, 0.5], ["O", "4h", 0, 0.3803, 0.5], ["O", "4i", 0.0404, 0, 0.7808], ["O", "4i", 0.2387, 0, 0.6967], ["O", "4i", 0.2605, 0, 0.2998], ["O", "4i", 0.46, 0, 0.2182], ["O", "8j", 0.0344, 0.2501, 0.2753], ["O", "8j", 0.2412, 0.2486, 0.2066]], "relaxed_in": "r²SCAN+U (U = 2.5 eV on Fe and 2.7 eV on Mo)", "starting_structure": "a calculated one from the Materials Project"}, "values": {"electron_mass_mₑ": 1.6, "electron_masses_by_direction_mₑ": {"along b": 1.1, "along c": 1.3, "normal to the bc plane": 5.8}, "electron_density_of_states_mass_mₑ": 2.0, "effective_density_of_conduction_states_at_300_K_per_cm3": 7.2e+19, "distance_to_the_next_conduction_band_of_its_spin_eV": 0.04, "hole_mass_mₑ": "over 50", "hole_masses_by_direction_mₑ": {"along b": "over 50", "at 2° from a": "over 50", "at 2° from the normal to the ab plane": "over 50"}, "hole_density_of_states_mass_mₑ": 13, "effective_density_of_valence_states_at_300_K_per_cm3": 1.1e+21, "distance_to_the_next_valence_band_of_its_spin_eV": 1.29}, "ground_state": {"method": "r²SCAN+U", "program": "dft", "energy_above_hull_meV_per_atom": 3, "magnetic_order": "antiferromagnetic"}, "notes_on_the_results": {"notes": ["Holes: 53 mₑ along b, 110 at 2° from a and 1200 at 2° from the normal to the ab plane, with a harmonic mean of 100. Their density-of-states mass, with all bands and valleys, is 12.7 mₑ. At the edge's own wavevector, the next band of its spin lies 1.35 eV lower. Among the states within 0.1 eV of the edge, that vertical distance falls to about 1.29 eV.", "The remaining notes are on the crystal's structure and ground state.", "The crystal's relaxation began in space group I4/m with 40 atoms in the primitive cell, and didn't keep that symmetry."], "on_the_method": {"known_error": "We have no test on magnets or on bands as narrow as its holes', whose masses depend strongly on the functional and the U, and whose real carriers often hop as small polarons."}}, "run_times": {"this_property": ["r²SCAN+U single point with band energies, 8 runs (80 atoms, 45 k-points, spin-polarised): from 2.3 min (bands at 22 k-points) to 9.8 min (bands at 160 k-points) on 16 vCPUs (AMD EPYC), summing to 59 min.", "BoltzTraP2, band interpolation and Boltzmann transport (80 atoms, 24 bands, 419 irreducible k-points): 6 s on 4 vCPUs (AMD EPYC).", "Together these used 16 vCPU-hours."]}}